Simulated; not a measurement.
{"series": "Ti(CH3)Cl3* + H* → Ti(CH3)Cl2* + HCl* on C54-TiSi₂(111)", "what_changes": "the layer that covers the face", "about": "These values are gathered from the members' own records, and the series may have further members that aren't given here. A pair of members is compared in the methods that have both. The methods disagree on it if two put it in opposite orders, each by more than any stated margin, and it's otherwise too close to tell if one is within that margin. Signs are counted likewise. A percentage is null where the mean size is within the margin. Agreement between methods doesn't show that they're right.", "quantities": [{"quantity": "the top above the reactants, in eV", "methods_and_checks": ["Plane-wave PAW DFT. rev-vdW-DF2 made the structures and vibrations, from starts that learned potentials proposed, and r²SCAN+rVV10, optB88-vdW and RPBE are single points on those structures. optB88-vdW is close kin to rev-vdW-DF2, so their agreement shows little. RPBE has no dispersion, so it binds large fragments too weakly, to the slab and to each other. A star marks what is adsorbed. Energies are electronic, with no zero-point energy unless they say so. PET-MAD ran with D3 dispersion. A covered cell keeps its whole layer, and no barrier to getting through that is counted. Against 15 barriers of small molecules on Ru, Rh, Ir and NiAl, derived from measurements (three are those of functionals that match molecular beams, one of them RPBE), the mean absolute error was 0.41 eV (46% of the mean size) in rev-vdW-DF2, 0.50 (55%) in r²SCAN+rVV10, 0.35 (39%) in optB88-vdW and 0.16 (18%) in RPBE. On average rev-vdW-DF2 put the 7 from the gas 0.56 eV (77%) too low, the 5 splittings on the surface 0.29 eV (31%) too low and the 3 recombinations 0.28 eV (22%) too high. In rev-vdW-DF2, 29 differences between them of over 0.2 eV (0.87 on average) were 58% off, and 86% had the right sign. So rev-vdW-DF2 missed our pass mark (0.2 eV and 25%, with differences under 50% off and 85% right in sign). RPBE met it. Trends between faces are barely tested. No measured case had a halogen, a precursor or a large ligand, or was on Mo or a silicide. That check is of clean faces. Among spectators only two values were checked, water's binding among O on Ru and CO's barrier to burning among O on Rh (with 0.44 of a layer, against the measured 0.5), and the mean absolute error was 0.18 eV (20% of the mean size) in rev-vdW-DF2, 0.33 (37%) in r²SCAN+rVV10, 0.18 (21%) in optB88-vdW and 0.27 (30%) in RPBE. These are too few for a pass."], "members": [{"member": "none", "rev-vdW-DF2": 1.54, "r²SCAN+rVV10": 1.61, "optB88-vdW": 1.58, "RPBE": 1.39}, {"member": "H*, 24 in the cell, or 17.6 a nm²", "note": "Its own record lists doubts. ", "rev-vdW-DF2": 3.11, "r²SCAN+rVV10": 3.28, "optB88-vdW": 3.14, "RPBE": 2.6}], "agreement": {"margin": 0.05, "all methods but RPBE": {"on_each_member's_sign": {"agree": 2, "disagree": 0}, "on_each_pair's_order": {"agree": 1, "disagree": 0}}, "all methods": {"on_each_member's_sign": {"agree": 2, "disagree": 0}, "on_each_pair's_order": {"agree": 1, "disagree": 0}}, "r²SCAN+rVV10 against rev-vdW-DF2": {"on_each_member's_sign": {"agree": 2, "disagree": 0}, "on_each_pair's_order": {"agree": 1, "disagree": 0}, "mean_difference": 0.12, "mean_absolute_difference_as_percent_of_the_mean_size": 5.2, "mean_absolute_difference_in_changes_between_members_as_percent_of_their_mean_size": 6.4}, "optB88-vdW against rev-vdW-DF2": {"on_each_member's_sign": {"agree": 2, "disagree": 0}, "on_each_pair's_order": {"agree": 1, "disagree": 0}, "mean_difference": 0.035, "mean_absolute_difference_as_percent_of_the_mean_size": 1.5, "mean_absolute_difference_in_changes_between_members_as_percent_of_their_mean_size": 0.6}, "RPBE against rev-vdW-DF2": {"on_each_member's_sign": {"agree": 2, "disagree": 0}, "on_each_pair's_order": {"agree": 1, "disagree": 0}, "mean_difference": -0.33, "mean_absolute_difference_as_percent_of_the_mean_size": 14.2, "mean_absolute_difference_in_changes_between_members_as_percent_of_their_mean_size": 22.9}}}]}